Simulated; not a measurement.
{"material": "amorphous Si₈₈H₁₂ at 2.167 g/cm³", "family": "covalent amorphous films", "design": {"base": "Si", "second": "H", "second_percent": 12, "third": null, "third_percent": 0, "fourth": null, "fourth_percent": 0, "packing": 95}, "nominal_atomic_percent": {"H": 12.0, "Si": 88.0}, "method": "One cell of this glass, which learned potentials quenched from the melt and DFT then relaxed. One cell's values scatter about the glass's. Springs hindered gas molecules from forming while it was hot, and where there is Si they also hinder any O from bonding to C or H. The density is an input. So fast a quench leaves far more dangling bonds than a real film has, and the composition may really crystallise or unmix. VASP then calculated the cells in r²SCAN+rVV10 at one k-point, without spin. A cell counts as relaxed if no force is over 0.15 eV/Å. A learned potential proposes how the ions follow a strain or a field, and directions in which it slides are pinned. That can leave one cell's modulus a fifth too high. The moduli are Voigt's averages, an upper bound. Neighbours are counted within 0.4 Å of the sum of their covalent radii but not across four-membered rings, and their means are over the atoms other than hydrogen. The mean bond length averages each kind of bond's median, and leaves out bonds to hydrogen. The formation energy is from the elements' crystals and molecules, whose runs had their own cutoff and k-meshes, with no correction. The electrons' responses are plain r²SCAN's. The spectrum is of independent electrons on a finer mesh, with the empty bands raised by HSE06's shift. The index is at 633 nm, from ε∞ in a finite field, with that spectrum's dispersion. A defect's absorption can pull a cell's index below √ε∞.", "check_against_measurements": {"summary": "Against measurements on deposited films, at their measured densities, this method's mean error, and its root-mean-square error in a change, were: Young's modulus 15% high and 31% (9 cases, and 4 with no value); index 31% high and 76% (10 cases, and 7 with no value); dielectric constant κ 4% low and 23% (13 cases, and 1 with no value). Over amorphous materials of all sorts, they were 1% high and 2% for 50 bond lengths, and 1% high and 13% for 53 coordination numbers. The index did no better than predicting no change. No formation energy or thermal conductivity was compared.", "properties": {"Young's modulus": {"bar": "missed, with an error in a change of 31%, against a bar of 22% and 143% for predicting no change", "least_change_taken_as_resolved": "37%"}, "dielectric constant κ": {"bar": "missed, with an error in a change of 23%, against a bar of 15% and 40% for predicting no change", "least_change_taken_as_resolved": "27%"}, "mean bond length": {"bar": "missed, with an error in a change of 2.7% among films, against a bar of 2% and 22% for predicting no change", "least_change_taken_as_resolved": "4%"}, "mean coordination number": {"bar": "missed, with an error in a change of 13% (15% among films), against a bar of 10% and 69% for predicting no change", "least_change_taken_as_resolved": "17%"}}, "failed": {"refractive index": "an error in a change of 76%, against a bar of 3.5% and 18% for predicting no change"}}, "atoms_in_the_cell": {"H": 14, "Si": 98}, "density_g_per_cm3": 2.167, "youngs_modulus_gpa": 103.495, "mean_coordination": 4.0, "mean_bond_length_angstrom": 2.347, "formation_energy_ev_per_atom": 0.236, "pressure_gpa": 1.055, "bulk_modulus_gpa": 69.142, "shear_modulus_gpa": 41.38, "failures": [], "structure_from_the_learned_potential": {"cubic_cell_side_angstrom": 12.846, "positions_angstrom": {"H": [[1.886, 2.473, 7.652], [9.701, 10.143, 9.568], [10.794, 11.603, 8.013], [9.934, 0.296, 9.258], [11.975, 12.246, 11.737], [1.07, 1.758, 1.808], [6.318, 9.03, 7.789], [9.706, 2.009, 10.896], [8.842, 12.627, 11.389], [2.027, 0.193, 8.126], [0.015, 10.096, 10.171], [0.038, 0.33, 7.94], [11.083, 10.066, 11.486], [1.517, 10.991, 11.384]], "Si": [[9.283, 3.229, 8.422], [1.064, 5.271, 2.457], [6.23, 0.897, 8.004], [7.627, 4.781, 1.217], [9.974, 1.066, 7.981], [0.641, 9.185, 9.182], [9.351, 3.43, 1.999], [7.08, 5.153, 8.636], [2.441, 5.197, 8.841], [7.484, 8.05, 12.24], [7.059, 0.913, 2.907], [1.27, 3.606, 11.347], [0.611, 10.31, 7.134], [1.591, 11.413, 3.356], [5.572, 9.851, 6.769], [12.065, 0.715, 12.441], [5.688, 6.77, 9.44], [8.065, 0.281, 6.649], [4.892, 1.395, 2.28], [10.798, 11.937, 4.786], [12.239, 1.615, 7.584], [10.915, 0.48, 1.615], [4.447, 0.898, 11.251], [2.649, 4.806, 5.684], [0.601, 4.247, 4.683], [4.504, 12.666, 0.568], [5.813, 10.552, 10.871], [9.69, 2.883, 4.305], [5.985, 3.897, 12.644], [10.839, 11.019, 1.587], [0.505, 8.55, 0.225], [10.269, 7.146, 10.008], [3.39, 4.93, 2.256], [7.342, 10.976, 5.752], [12.213, 10.692, 3.415], [11.297, 1.202, 3.929], [2.966, 9.048, 9.369], [3.063, 3.383, 7.505], [10.858, 3.949, 0.244], [3.912, 10.828, 8.067], [6.522, 2.069, 11.294], [6.214, 3.597, 5.433], [8.763, 1.27, 1.38], [4.174, 3.921, 4.212], [5.14, 7.506, 12.614], [4.842, 2.106, 6.589], [11.068, 2.477, 11.286], [9.763, 4.269, 6.247], [1.993, 0.285, 4.97], [2.07, 10.195, 12.513], [2.066, 9.16, 3.654], [11.941, 7.55, 5.794], [3.662, 7.092, 8.349], [0.707, 7.668, 2.394], [7.606, 5.256, 6.347], [11.153, 9.36, 12.793], [11.219, 10.87, 6.793], [3.878, 1.568, 4.43], [11.934, 5.271, 6.217], [8.459, 8.877, 5.234], [7.031, 2.822, 9.092], [4.952, 5.61, 11.363], [3.953, 9.253, 11.491], [0.71, 6.646, 11.768], [6.373, 11.39, 0.129], [1.293, 0.919, 0.586], [9.142, 5.31, 12.343], [9.749, 7.524, 12.227], [4.652, 6.866, 1.951], [7.015, 7.026, 4.969], [1.298, 8.511, 5.807], [9.261, 11.058, 3.279], [6.099, 10.058, 2.081], [7.694, 8.418, 1.707], [10.151, 8.806, 6.79], [0.104, 5.191, 8.384], [4.318, 8.823, 3.119], [2.201, 12.024, 7.059], [2.76, 2.139, 12.17], [7.024, 8.715, 10.006], [4.117, 3.171, 0.937], [9.47, 8.754, 3.147], [11.711, 8.362, 3.622], [7.702, 1.871, 4.877], [12.541, 7.07, 9.679], [7.829, 0.352, 12.325], [9.066, 5.129, 9.901], [4.995, 8.166, 5.236], [0.16, 4.763, 0.281], [12.54, 3.157, 9.535], [7.019, 11.561, 3.533], [3.137, 7.076, 6.125], [5.053, 12.294, 9.482], [0.243, 1.909, 5.25], [2.628, 5.451, 11.115], [9.186, 8.875, 8.97], [6.84, 6.474, 2.632], [2.408, 11.846, 1.224]]}}, "structure_relaxed_by_dft": {"cubic_cell_side_angstrom": 12.846, "positions_angstrom": {"H": [[1.837, 2.524, 7.614], [9.739, 10.18, 9.599], [10.8, 11.59, 7.99], [9.985, 0.263, 9.251], [12.008, 12.24, 11.752], [1.113, 1.758, 1.841], [6.29, 8.988, 7.751], [9.722, 1.99, 10.912], [8.891, 12.602, 11.417], [2.06, 0.226, 8.147], [0.005, 10.09, 10.204], [0.056, 0.322, 7.984], [11.056, 10.084, 11.429], [1.568, 11.013, 11.388]], "Si": [[9.266, 3.213, 8.414], [1.046, 5.253, 2.43], [6.221, 0.888, 8.018], [7.621, 4.797, 1.206], [9.985, 1.052, 7.979], [0.637, 9.197, 9.195], [9.339, 3.459, 2.012], [7.068, 5.149, 8.654], [2.475, 5.236, 8.817], [7.503, 8.091, 12.257], [7.075, 0.904, 2.916], [1.286, 3.587, 11.341], [0.596, 10.325, 7.137], [1.588, 11.388, 3.362], [5.554, 9.851, 6.76], [12.096, 0.724, 12.436], [5.713, 6.802, 9.44], [8.069, 0.275, 6.659], [4.909, 1.386, 2.277], [10.77, 11.918, 4.735], [12.254, 1.599, 7.584], [10.959, 0.546, 1.611], [4.453, 0.896, 11.257], [2.652, 4.837, 5.667], [0.604, 4.249, 4.682], [4.516, 12.656, 0.572], [5.821, 10.582, 10.88], [9.7, 2.879, 4.309], [5.987, 3.883, 12.644], [10.838, 11.088, 1.544], [0.477, 8.561, 0.209], [10.269, 7.162, 10.02], [3.377, 4.926, 2.229], [7.341, 10.957, 5.756], [12.205, 10.694, 3.369], [11.301, 1.195, 3.934], [2.966, 9.043, 9.386], [3.047, 3.398, 7.49], [10.851, 3.932, 0.252], [3.891, 10.816, 8.066], [6.542, 2.048, 11.305], [6.197, 3.562, 5.438], [8.786, 1.285, 1.403], [4.164, 3.925, 4.199], [5.173, 7.45, 12.595], [4.818, 2.087, 6.605], [11.088, 2.468, 11.289], [9.753, 4.279, 6.241], [1.99, 0.267, 4.97], [2.082, 10.191, 12.528], [2.042, 9.125, 3.645], [11.929, 7.564, 5.808], [3.696, 7.121, 8.326], [0.65, 7.657, 2.38], [7.576, 5.226, 6.354], [11.138, 9.407, 12.756], [11.203, 10.869, 6.752], [3.879, 1.558, 4.436], [11.937, 5.276, 6.215], [8.408, 8.815, 5.3], [7.013, 2.815, 9.106], [4.948, 5.568, 11.325], [3.982, 9.243, 11.514], [0.711, 6.652, 11.758], [6.403, 11.397, 0.14], [1.317, 0.916, 0.608], [9.173, 5.318, 12.354], [9.764, 7.528, 12.248], [4.636, 6.859, 1.933], [6.955, 6.998, 5.005], [1.276, 8.518, 5.812], [9.259, 11.027, 3.202], [6.084, 10.074, 2.081], [7.676, 8.41, 1.747], [10.13, 8.793, 6.821], [0.129, 5.202, 8.36], [4.287, 8.841, 3.067], [2.19, 12.042, 7.077], [2.766, 2.123, 12.161], [7.035, 8.767, 10.017], [4.123, 3.153, 0.934], [9.416, 8.745, 3.237], [11.67, 8.383, 3.627], [7.712, 1.855, 4.889], [12.541, 7.075, 9.666], [7.876, 0.347, 12.345], [9.073, 5.132, 9.905], [4.961, 8.193, 5.192], [0.143, 4.761, 0.243], [12.542, 3.178, 9.534], [7.028, 11.549, 3.539], [3.13, 7.108, 6.111], [5.031, 12.294, 9.485], [0.249, 1.907, 5.255], [2.627, 5.435, 11.096], [9.195, 8.92, 9.0], [6.8, 6.446, 2.653], [2.427, 11.834, 1.247]]}}, "run_times": ["melt and quenches on learned NEPs in LAMMPS, and an anneal on PET-MAD-S 1.6, 6 runs (105 to 112 atoms): 2,306 to 4,956 s each on 4 vCPUs (AMD EPYC, Intel Xeon).", "r²SCAN+rVV10 relaxation in VASP, 6 runs (105 to 112 atoms): 217 to 329 s each on 16 vCPUs (AMD EPYC, Intel Xeon).", "r²SCAN response to a field in VASP, 4 runs (106 to 112 atoms): 595 to 1,428 s each on 16 vCPUs (AMD EPYC, Intel Xeon).", "r²SCAN+rVV10 force constants in VASP, 4 runs (106 to 112 atoms): 330 to 478 s each on 16 vCPUs (AMD EPYC, Intel Xeon).", "r²SCAN+rVV10 elastic constants in VASP, 6 runs (105 to 112 atoms): 409 to 830 s each on 16 vCPUs (AMD EPYC, Intel Xeon).", "HSE06 levels in VASP, 4 runs (106 to 112 atoms): 54 to 175 s each on 16 vCPUs (AMD EPYC, Intel Xeon).", "r²SCAN optical spectrum in VASP, 4 runs (106 to 112 atoms): 229 to 437 s each on 16 vCPUs (AMD EPYC, Intel Xeon)."]}